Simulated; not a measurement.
{"formula": "MgF2", "space_group": "P4_2/mnm", "property": "the optical frequencies, with the atoms that move in each", "method": {"name": "lattice dynamics at Γ, starting from the crystal as relaxed in HSE06", "program": "our DFT code", "run_in": "HSE06", "as_run": ["Our DFT code calculated the vibrations at Γ by perturbation theory in HSE06, for the relaxed crystal."], "in_general": "The harmonic frequencies at the zone centre of the primitive cell are calculated in the ground state's own method and magnetic order, for a metal or an insulator. They leave out the longitudinal shift, anharmonicity and the rest of the zone, so they can't show that a crystal is stable. Against 15 or more crystals' measurements, r²SCAN's and HSE06's highest frequency was typically 2 or 3% off, more if soft. Our DFT code gives the force constants, or VASP the forces on displaced atoms, from which our own scripts take them. The scripts impose the crystal's symmetry and the acoustic sum rule, and find the modes."}, "notes": ["Our DFT code calculated the vibrations at Γ by perturbation theory in HSE06, for the relaxed crystal."], "structure": {"cell": {"a": 4.64, "c": 3.055}, "sites": [["Mg", "2a", 0, 0, 0], ["F", "4f", 0.3034, 0.3034, 0]], "relaxed_in": "HSE06", "starting_structure": "a measured one from the Crystallography Open Database"}, "values": {"lowest_optical_vibration_at_Γ_in_cm⁻¹": 95, "highest_vibration_at_Γ_without_the_longitudinal_shift_in_cm⁻¹": 511}, "notes_on_the_results": {"notes": ["Optical vibrations at Γ in cm⁻¹, each with the element that has the largest share of its kinetic energy: 95 (100% F), 208 (57% Mg), 248 (×2, 70% F), 287 (×2, 100% F), 303 (100% F), 392 (61% Mg), 396 (100% F), 402 (×2, 90% Mg), 415 (57% F), 443 (×2, 59% F), 511 (100% F). In a polar crystal these are the transverse frequencies.", "Each element's frequency in cm⁻¹, if one of its atoms moved in every primitive cell, all in step, with the other atoms held, as a root mean square over sites and directions: Mg 337 and F 317. That leaves out the forces between an atom and its own copies, the nearest 3.1 Å away, so an atom that moved alone could be far faster. The root mean square of all the frequencies at Γ, with the three acoustic ones as zero, is 324 cm⁻¹."]}, "run_times": {"this_calculation": ["Our DFT code, HSE06 DFPT Γ-point phonons with their ground state (6 atoms, 128 k-points): 54 s on 16 vCPUs (Intel Xeon)."]}}